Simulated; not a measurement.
{"formula": "C14H22I2N2O4PtS2", "space_group": "P-1", "property": "relaxed structure and formation energy", "method": {"name": "r²SCAN+rVV10", "program": "dft", "known_error": "On molecular and organic crystals with hydrogen in our tests, none with a Hubbard U, it put 14 formation energies 0.1 eV per atom below their measured enthalpies, and made volumes 5% too small, on average. Its competing phases and elements may have used any of our builds. Put on one zero, their energies agreed within 0.13 meV per atom in nine of ten, but about one magnetic run in fifty ended in another state."}, "notes": ["The values with spin–orbit coupling rest on a further run, with no atom moved. All the others leave it out.", "The hull is built from a list of measured and predicted phases of these elements, in the same method. Most of those were relaxed by a learned potential and then loosely by DFT, which in a few left the potential's cell as it was.", "In our tests the cohesive energies of 22 transition metals missed by 0.4 eV per atom on average, and a compound carries its elements' errors in proportion.", "The formation energy leaves out zero-point energy, which matters with so much hydrogen.", "The cohesive energy is relative to free atoms, and not to free molecules.", "An organic compound can lie far above the hull and still keep, since its bonds change only over high barriers.", "The groups are judged by their atoms' distances, and leave out bonds to metals.", "A label such as H1 counts that element's sites, in the structure's order.", "Our list of phases has no other structure of this formula, so none was compared.", "In a crystal of molecules, the gap in r²SCAN+rVV10 was typically 35 to 45% narrower than by G₀W₀ in our tests.", "With spin–orbit coupling a gap in r²SCAN+rVV10 is usually too narrow, so it needn't be nearer the real one than the gap without."], "structure": {"cell": {"a": 5.989, "b": 7.677, "c": 11.885, "alpha": 78.34, "beta": 83.44, "gamma": 83.32}, "sites": [["N", "2i", 0.1929, 0.7956, 0.0872], ["H", "2i", 0.0713, 0.2611, 0.787], ["H", "2i", 0.1058, 0.7924, 0.4226], ["H", "2i", 0.1703, 0.7016, 0.5664], ["H", "2i", 0.2076, 0.933, 0.506], ["H", "2i", 0.2202, 0.3854, 0.3972], ["H", "2i", 0.2905, 0.422, 0.9249], ["H", "2i", 0.2896, 0.0841, 0.7114], ["H", "2i", 0.432, 0.9018, 0.2523], ["H", "2i", 0.4725, 0.8304, 0.9677], ["H", "2i", 0.4515, 0.5982, 0.7394], ["H", "2i", 0.4753, 0.0419, 0.3504], ["Pt", "1a", 0, 0, 0], ["C", "2i", 0.1034, 0.702, 0.1862], ["C", "2i", 0.2154, 0.7981, 0.4888], ["C", "2i", 0.2258, 0.5608, 0.253], ["C", "2i", 0.408, 0.7523, 0.0486], ["C", "2i", 0.449, 0.5136, 0.2129], ["C", "2i", 0.4619, 0.3886, 0.8902], ["C", "2i", 0.4678, 0.0821, 0.6801], ["O", "2i", 0.1187, 0.4813, 0.3511], ["O", "2i", 0.3567, 0.2288, 0.4719], ["S", "2i", 0.5006, 0.7351, 0.4384], ["I", "2i", 0.0242, 0.1912, 0.157]], "relaxed_in": "r²SCAN+rVV10", "before_relaxation": {"source": "a measured one from the Crystallography Open Database", "space_group": "P-1", "cell": {"a": 6.087, "b": 7.807, "c": 12.305, "alpha": 76.52, "beta": 82.95, "gamma": 81.87}, "sites": [["N", "2i", 0.1905, 0.7937, 0.0856], ["H", "2i", 0.0427, 0.2707, 0.792], ["H", "2i", 0.123, 0.7911, 0.4306], ["H", "2i", 0.1764, 0.7172, 0.5555], ["H", "2i", 0.202, 0.9156, 0.4976], ["H", "2i", 0.2052, 0.4008, 0.3805], ["H", "2i", 0.3165, 0.4163, 0.9148], ["H", "2i", 0.3181, 0.0824, 0.7022], ["H", "2i", 0.4423, 0.9073, 0.2673], ["H", "2i", 0.4629, 0.8151, 0.9826], ["H", "2i", 0.4717, 0.5857, 0.7472], ["H", "2i", 0.4749, 0.025, 0.35], ["Pt", "1a", 0, 0, 0], ["C", "2i", 0.105, 0.6983, 0.1833], ["C", "2i", 0.2179, 0.7967, 0.4862], ["C", "2i", 0.2252, 0.5565, 0.249], ["C", "2i", 0.4025, 0.75, 0.0501], ["C", "2i", 0.4432, 0.5105, 0.2117], ["C", "2i", 0.4646, 0.3895, 0.8891], ["C", "2i", 0.4723, 0.0831, 0.6743], ["O", "2i", 0.1176, 0.4755, 0.3443], ["O", "2i", 0.3664, 0.2361, 0.4721], ["S", "2i", 0.498, 0.7348, 0.44], ["I", "2i", 0.0244, 0.1847, 0.1481]]}}, "values": {"formation_energy_eV_per_atom": -0.247, "energy_above_hull_meV_per_atom": 223, "cohesive_energy_eV_per_atom": 4.41, "band_gap_eV": 2.75, "gap_is_direct": true, "least_direct_gap_eV": 2.75, "density_g_per_cm3": 2.5, "volume_Å3_per_atom": 11.26, "magnetic_order": "none", "formation_energy_with_spin_orbit_eV_per_atom": -0.244, "band_gap_with_spin_orbit_eV": 2.52, "least_direct_gap_with_spin_orbit_eV": 2.54, "covalent_groups_of_non_metals_per_formula_unit": {"C5H5NO": 2, "C2H6OS": 2}, "dimensions_of_bonding": 0, "is_polar": false, "nearest_neighbours_Å": {"H–O": 1.01, "H–C": 1.08, "C–O": 1.33, "N–C": 1.34, "O–S": 1.52, "N–Pt": 2.02, "Pt–I": 2.62}, "neighbours": {"N": "2 C at 1.34 Å (120° apart) and 1 Pt at 2.02 Å", "H1, H2, H3, H4, H6, H7, H8, H9, H10 and H11": "1 C at 1.08 to 1.09 Å", "H5": "1 O at 1.01 Å, facing 1 O at 1.55 Å (O–H···O 175°)", "Pt": "2 N at 2.02 Å (180° apart) and 2 I at 2.62 Å [PtN₂I₂ square]", "C1 and C4": "1 H at 1.08 Å, 1 N at 1.34 Å and 1 C at 1.39 Å (N–C–C 121 to 123°)", "C2 and C7": "3 H at 1.09 Å and 1 S at 1.79 Å", "C3": "1 O at 1.33 Å and 2 C at 1.39 and 1.40 Å", "C5 and C6": "1 H at 1.08 Å and 2 C at 1.39 to 1.40 Å (C–C–C 118 to 120°)", "O1": "1 H at 1.01 Å and 1 C at 1.33 Å", "O2": "1 S at 1.52 Å", "S": "1 O at 1.52 Å and 2 C at 1.79 Å", "I": "1 Pt at 2.62 Å"}, "shortest_distances_of_other_pairs_Å": {"Pt–C": 2.91}, "lowest_mixture_of_other_formulas": [{"formula": "C", "share_of_atoms": 0.266}, {"formula": "H2O", "space_group": "R-3", "share_of_atoms": 0.255, "formation_energy_eV_per_atom": -1.067, "structure_is_from": "the Materials Project"}, {"formula": "NH4I", "space_group": "P4/nmm", "share_of_atoms": 0.255, "formation_energy_eV_per_atom": -0.499, "structure_is_from": "the Materials Project"}, {"formula": "CH4", "space_group": "I-43m", "share_of_atoms": 0.16, "formation_energy_eV_per_atom": -0.258, "structure_is_from": "the Materials Project"}, {"formula": "PtS2", "space_group": "P-3m1", "share_of_atoms": 0.064, "formation_energy_eV_per_atom": -0.444, "structure_is_from": "the Materials Project"}], "energy_above_that_mixture_meV_per_atom": 223}, "measured": ["Measured at an unlisted temperature: a = 6.087 Å, b = 7.807 Å, c = 12.305 Å, α = 76.52°, β = 82.95° and γ = 81.87° (Huq et al., Acta Crystallographica E, 2011; COD 2230410). The relaxed volume is 5.6% smaller. In the measured cell, the relaxed fractional coordinates put every atom but H within 0.14 Å of its measured place, and every H within 0.24 Å. A measured place of H is often rough, above all where it was found with X-rays, which hardly see H and put it too near the atom that it is bonded to.", "Measured: volume 11.92 Å³/atom (293 K, diffraction)."], "notes_on_the_results": {"notes": ["DFT reaches this structure both by itself and after a learned potential has taken the relaxation's first steps. No distortion of lower symmetry was looked for, except any that an order of spins or orbitals brings, so the crystal may be unstable against one.", "Its volume ends 6% smaller than in the measured structure from which it began. The calculation leaves out thermal and zero-point expansion.", "The strongest bonds, judged by their lengths, form separate PtC₁₀O₂N₂H₁₀I₂ and C₂H₆OS groups, and the shortest contact between those is H–O at 1.55 Å. Between atoms other than H it is O–O at 2.56 Å.", "The formation energy is relative to N₂ molecules, H₂ molecules, fcc Pt, graphite, O₂ molecules, orthorhombic S₈ and solid I₂.", "No moments survive from a start with parallel spins.", "The band gap is direct, at the zone-boundary point k = (0, 0, 0.5). The conduction bands are as low at Γ, to within 0.01 eV. Here k is in the reciprocal axes of the conventional cell."]}, "run_times": {"relaxation_and_ground_state": ["The learned potential PET-MAD, first guess at the structure, which DFT may not use (47 atoms): 46 s on 4 vCPUs (AMD EPYC).", "r²SCAN+rVV10 single point, 3 runs (47 atoms, 18 k-points): from 6 s to 16 s (spin-polarised) on 16 vCPUs, summing to 30 s.", "r²SCAN+rVV10 relaxation, 4 runs (47 atoms): from 12 s (84 k-points, 2 steps) to 31 s (18 k-points, 12 steps) on 16 vCPUs, summing to 81 s.", "r²SCAN+rVV10 single point with band energies, 2 runs (47 atoms, 24 k-points): 18 s (bands at 104 k-points) and 20 s (bands at 53 k-points) on 16 vCPUs.", "r²SCAN+rVV10+SOC single point with band energies, 2 runs (47 atoms, 18 k-points): 13 s (bands at 13 k-points) and 17 s (with a search for the band edges over many further k-points) on 16 vCPUs (AMD EPYC).", "Together these used 51 vCPU-minutes."]}}